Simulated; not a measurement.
{"formula": "Rh4Pt8In", "space_group": "C2/m", "property": "magnetic ground state among collinear orders", "method": {"name": "r²SCAN", "program": "dft", "known_error": "On metals with no moment on V to Ni or in an f shell in our tests, it told rightly whether a magnet has a net moment or is an antiferromagnet in 4 of 7, gave moments to 7 of 18 that have no magnetic order, and made weak magnets' moments several times too large. Its competing phases and elements may have used any of our builds. Put on one zero, their energies agreed within 0.13 meV per atom in nine of ten, but about one magnetic run in fifty ended in another state."}, "notes": ["The moments are spins alone, and a site's is that within a sphere whose radius is about 0.4 of its atom's shortest bond.", "A label such as Rh1 counts that element's sites, in the structure's order.", "The values with spin–orbit coupling rest on a further run, with no atom moved and the spins started along c. All the others leave it out.", "The polarisation is averaged over about 0.1 eV.", "The magnetic orders were compared without spin–orbit coupling, which is strong on Rh, and can change which is lowest.", "r²SCAN can give a metal moments that are too large, or that the real one lacks, and can choose the wrong order."], "caution": "Some of these results are doubtful; see the notes after them.", "structure": {"cell": {"a": 8.804, "b": 3.917, "c": 11.488, "beta": 94.54}, "sites": [["Rh", "4i", 0.1548, 0, 0.5364], ["Rh", "4i", 0.3828, 0, 0.8401], ["Pt", "4i", 0.077, 0, 0.7669], ["Pt", "4i", 0.233, 0, 0.3125], ["Pt", "4i", 0.3071, 0, 0.0795], ["Pt", "4i", 0.4596, 0, 0.613], ["In", "2a", 0, 0, 0]], "relaxed_in": "r²SCAN", "starting_structure": "a calculated one from the Alexandria database"}, "values": {"magnetic_order": "ferromagnetic", "kind_of_order_is_decided_in_this_method": true, "net_moment_μB_per_formula_unit": 6.09, "magnetisation_T": 0.36, "site_moments_μB": {"Rh1": 1.05, "Rh2": 0.79, "Pt1": 0.32, "Pt2": 0.36, "Pt3": 0.27, "Pt4": 0.36}, "spin_polarisation_at_fermi_level_percent": 3, "with_spin_orbit": {"sizes_of_spin_moments_μB": {"Rh": {"from": 0.67, "to": 0.91}, "Pt": 0.26}, "net_spin_moment_μB_per_formula_unit": 5.08}, "without_it_on_the_same_k_points": {"sizes_of_spin_moments_μB": {"Rh": {"from": 0.8, "to": 1.07}, "Pt": 0.34}, "net_spin_moment_μB_per_formula_unit": 6.19}, "list_of_orders": [{"order": "parallel spins", "energy_meV_per_magnetic_atom": 0}, {"order": "spins opposed in none of the Rh1–Rh1 pairs at 2.79 Å, all of the Rh2–Rh2 pairs at 4.07 Å, none of the Rh1–Rh2 pairs at 4.74 Å and all at 7.46 Å", "energy_meV_per_magnetic_atom": 6.5}, {"order": "another order (0.7 μB on only half of the Rh)", "energy_meV_per_magnetic_atom": 23}]}, "ground_state": {"method": "r²SCAN", "program": "dft", "energy_above_hull_meV_per_atom": 36}, "notes_on_the_results": {"notes": ["By their coarse meshes of k-points, the list's energies can be several meV off.", "This is the lowest state found from 27 collinear starts. The list's distances and energies, per Rh, are from rougher runs with fewer k-points, on the structure relaxed from parallel spins. With the two compared states relaxed and with the full k-points, the best other state lies 7.2 meV per Rh higher. The list leaves out further states, from +23 up."]}}